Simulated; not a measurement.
{"material": "amorphous SiO₂/largely crystalline HfO₂ with an oxide layer of 50% Mg and 50% W", "family": "dipole layers between amorphous silica and largely crystalline hafnia", "design": {"dopant": "Mg", "codopant": "W", "share": 50}, "added_cations_1e14_per_cm2": {"Mg": 3.63, "W": 3.63}, "method": "Learned potentials made this structure. NEP89 quenched the two films, and PET-MAD relaxed them, and then, with every mass set to 25 u, melted the middle of the stack at 5000 K, held it at 3200 K for 4.5 ps, cooled it to 1400 K in 9 ps and then to 100 K, and relaxed it. r²SCAN at 500 eV (PAW, Γ point, dipole correction) then relaxed it for up to 12 steps, towards 0.12 eV/Å. Atoms tagged 0 stayed where the potentials put them, and those tagged 2 moved as one body. The undoped stacks' and crystalline oxides' values were calculated beforehand in the DFT code, with the same PAW files. A threshold shift is the vacuum step of a blank, which is the same stack with a layer of HfO₂, less this stack's.", "check_against_measurements": "This method missed its check: for six elements, differences between mean shifts were 0.32 V off, where 0.25 was allowed and predicting no change gives 0.44. That supports a large change's direction, and not its size. The other quantities are unchecked. No measured shift was compared for W.", "limits": "There is no silicon channel, gate metal or fixed charge, and the layer was put at the interface by hand. The potentials have no explicit long-range electrostatics. PET-MAD's energies favour large dipoles more than r²SCAN's do, so it probably exaggerates differences between layers. The slab's free faces can set its gap. The melt's height is fixed by an assumed volume for each oxide, which the added thickness mostly repeats.", "note": "This is one small glass. Its step scatters from glass to glass by 0.6 to 1.2 V, depending on the layer, so only the mean of many is a prediction. A state's shares are as the DFT code divides it among the atoms, and another division would give other shares.", "zero_of_the_shifts": "The blank only adds HfO₂ to HfO₂, which should shift nothing, yet its vacuum step lies 0.26 ± 0.05 V from that of the stack with no layer, for an unknown cause. So the zero of these shifts is unsure by about that much, and those from the blank were mostly more negative than the measured ones. This layer's mean shift is negative from the blank and positive from the stack with no layer, so the calculation doesn't show which way it moves a threshold.", "threshold_shift_of_all_cells_V": {"mean": -0.218, "standard_error": 0.084, "cells": 128, "mean_from_the_stack_with_no_layer": 0.047}, "r2SCAN": {"vacuum_step_hafnia_less_silica_eV": -1.362, "slab_gap_eV": 3.46, "highest_filled_state_shares": {"O": 0.95, "Si": 0.0, "Hf": 0.04, "Mg": 0.01, "W": 0.0}, "lowest_empty_state_shares": {"O": 0.38, "Si": 0.0, "Hf": 0.06, "Mg": 0.01, "W": 0.54}, "threshold_shift_V": 0.815, "largest_force_left_eV_per_angstrom": 0.059, "dopants": {"Mg": {"effective_coordination_number": 4.82, "oxygen_bond_angstrom": 2.052, "share_of_its_oxygens_on_Si": 0.12, "share_of_its_oxygens_on_Hf": 0.65}, "W": {"effective_coordination_number": 4.36, "oxygen_bond_angstrom": 1.834, "share_of_its_oxygens_on_Si": 0.14, "share_of_its_oxygens_on_Hf": 0.52}}, "Si_O_Si_bridges": 45, "oxygens_on_one_Si": 6, "O_O_bonds": 0}, "structure_from_the_learned_potentials": {"cell_angstrom": [10.5, 10.5, 29.0], "elements": "O O Si Si O O O O O Si O O O Si Si Si O O Si O Si O O Si O Si O Si O O O O O O O Si Si O Si O Si Si Si O O O Si Si O Si O O O O Si O O Si O O O O O O Si O O O O O Si O Hf O O O O Hf Hf Hf O O O O O Hf O Hf O Hf O O O O Hf Hf O O Hf O O O Hf Hf Hf O O O O Hf O O Hf O O Hf Hf O O O O O O O O Hf O Hf O O O O Hf O O O Hf Hf O Hf O O Hf O O Mg O O O O O O Mg O W Mg Mg W W O W O O O O O O O", "tags": "010111000101001111101011001110110110000000100001010000011011101101010011221212221111212121112222121211121222112221121122122111121112122122211212111111111111111111111111", "positions_angstrom": [[4.548, 9.423, 6.054], [9.828, 3.449, 9.146], [1.286, 8.733, 8.663], [0.471, 2.367, 9.599], [2.551, 4.719, 12.509], [3.767, 1.75, 10.726], [8.358, 1.677, 8.224], [8.595, 7.397, 7.518], [8.01, 4.345, 7.33], [4.111, 5.552, 9.812], [7.079, 8.586, 5.565], [0.07, 1.168, 10.614], [4.397, 6.359, 8.441], [4.321, 5.8, 6.945], [5.111, 7.369, 12.167], [3.489, 1.247, 12.234], [9.004, 8.644, 9.916], [7.94, 4.875, 12.12], [9.102, 5.798, 11.422], [0.946, 1.65, 8.206], [9.352, 7.346, 8.961], [2.76, 8.645, 7.976], [5.964, 1.548, 9.46], [3.807, 4.014, 13.319], [8.089, 6.135, 5.338], [7.242, 4.876, 5.985], [6.273, 9.165, 14.489], [4.542, 2.383, 9.471], [5.749, 8.765, 11.746], [6.336, 0.711, 5.082], [4.93, 6.372, 10.911], [2.511, 5.624, 10.129], [6.229, 2.314, 7.122], [6.166, 6.601, 13.156], [1.581, 7.849, 15.353], [0.662, 1.818, 6.596], [0.393, 9.435, 5.988], [3.767, 2.085, 8.056], [6.037, 2.273, 5.524], [2.039, 2.406, 6.02], [8.977, 3.139, 7.793], [6.831, 1.205, 8.122], [0.935, 10.426, 11.224], [0.237, 0.528, 5.69], [6.647, 10.227, 7.501], [4.456, 2.57, 5.383], [3.451, 2.866, 6.639], [9.087, 8.759, 11.554], [1.895, 8.942, 5.547], [1.626, 4.731, 11.158], [9.952, 2.892, 6.511], [6.951, 3.549, 5.013], [3.434, 4.455, 6.921], [9.718, 8.455, 5.395], [8.378, 7.651, 5.93], [4.639, 4.002, 9.68], [1.519, 3.278, 10.439], [3.227, 8.516, 6.402], [10.486, 9.418, 12.036], [0.138, 5.243, 11.576], [2.088, 0.452, 12.214], [3.613, 6.975, 6.074], [6.956, 4.601, 14.644], [5.305, 4.174, 12.658], [6.135, 9.835, 6.004], [8.852, 6.056, 9.825], [0.512, 7.299, 8.84], [9.014, 7.254, 12.154], [0.296, 9.447, 7.602], [5.799, 5.492, 6.378], [6.634, 5.056, 13.132], [1.549, 9.57, 9.998], [1.42, 0.064, 22.458], [5.255, 8.818, 21.978], [1.031, 7.086, 20.394], [0.052, 0.068, 23.93], [9.126, 7.325, 19.669], [9.257, 1.814, 23.558], [1.419, 7.064, 22.456], [9.257, 8.812, 23.56], [3.668, 1.68, 18.028], [0.934, 5.257, 18.465], [3.444, 5.248, 18.23], [9.132, 3.665, 20.058], [5.3, 7.067, 23.937], [0.411, 8.987, 16.436], [8.112, 0.064, 23.986], [4.964, 5.355, 19.715], [2.532, 1.814, 22.174], [10.11, 5.491, 19.885], [6.969, 6.985, 16.689], [6.02, 4.761, 18.028], [0.053, 7.067, 23.931], [8.112, 3.564, 23.985], [4.004, 8.812, 23.562], [6.669, 7.064, 22.463], [8.545, 5.46, 18.303], [0.005, 5.32, 21.973], [5.281, 8.642, 19.847], [7.78, 1.814, 22.174], [0.729, 2.413, 17.961], [6.434, 0.056, 20.301], [7.548, 3.586, 18.712], [1.42, 3.564, 22.457], [2.691, 10.256, 18.53], [8.111, 7.063, 23.987], [5.3, 0.066, 23.935], [7.781, 5.315, 22.174], [1.418, 0.217, 17.009], [4.892, 1.777, 19.98], [7.783, 8.813, 22.174], [5.301, 3.566, 23.937], [4.004, 5.313, 23.563], [3.774, 4.821, 14.735], [1.197, 3.419, 20.334], [4.005, 1.813, 23.564], [7.701, 0.102, 18.705], [6.33, 6.91, 20.34], [0.005, 8.818, 21.974], [5.254, 5.319, 21.979], [9.309, 9.25, 17.995], [0.052, 3.565, 23.929], [2.859, 3.565, 23.985], [1.247, 2.398, 15.148], [10.042, 0.061, 15.477], [10.228, 1.894, 19.831], [6.417, 3.605, 20.347], [6.669, 0.063, 22.463], [3.879, 0.058, 20.166], [6.579, 0.038, 16.792], [6.236, 1.844, 18.454], [2.86, 0.064, 23.985], [3.098, 6.792, 14.667], [0.005, 1.819, 21.972], [2.533, 8.814, 22.17], [1.215, 0.154, 20.063], [9.256, 5.314, 23.559], [6.668, 3.564, 22.463], [5.253, 1.819, 21.979], [2.276, 3.702, 18.652], [8.736, 1.842, 18.37], [2.859, 7.064, 23.984], [10.444, 8.914, 19.849], [2.532, 5.314, 22.172], [4.394, 9.298, 18.009], [7.414, 2.7, 14.845], [9.102, 2.598, 15.857], [9.182, 0.081, 20.163], [4.478, 7.125, 15.906], [6.985, 8.631, 18.547], [3.909, 7.188, 19.799], [7.999, 9.771, 12.161], [5.58, 8.669, 16.381], [3.838, 3.502, 20.009], [6.386, 10.133, 13.055], [5.639, 5.427, 16.105], [2.276, 6.79, 18.798], [5.11, 1.159, 16.738], [0.126, 1.688, 16.203], [4.132, 0.198, 15.689], [8.311, 7.3, 17.814], [9.615, 7.312, 16.588], [5.637, 2.565, 15.834], [7.015, 1.21, 13.642], [4.677, 0.298, 12.744], [1.424, 8.554, 18.303], [3.45, 2.451, 13.307], [3.707, 7.522, 12.976]]}, "structure_after_r2SCAN": {"cell_angstrom": [10.5, 10.5, 29.0], "elements": "O O Si Si O O O O O Si O O O Si Si Si O O Si O Si O O Si O Si O Si O O O O O O O Si Si O Si O Si Si Si O O O Si Si O Si O O O O Si O O Si O O O O O O Si O O O O O Si O Hf O O O O Hf Hf Hf O O O O O Hf O Hf O Hf O O O O Hf Hf O O Hf O O O Hf Hf Hf O O O O Hf O O Hf O O Hf Hf O O O O O O O O Hf O Hf O O O O Hf O O O Hf Hf O Hf O O Hf O O Mg O O O O O O Mg O W Mg Mg W W O W O O O O O O O", "tags": "010111000101001111101011001110110110000000100001010000011011101101010011221212221111212121112222121211121222112221121122122111121112122122211212111111111111111111111111", "positions_angstrom": [[4.548, 9.423, 6.054], [9.825, 3.433, 9.153], [1.286, 8.733, 8.663], [0.457, 2.339, 9.599], [2.628, 4.576, 12.491], [3.76, 1.703, 10.709], [8.358, 1.677, 8.224], [8.595, 7.397, 7.518], [8.01, 4.345, 7.33], [4.141, 5.499, 9.786], [7.079, 8.586, 5.565], [0.039, 1.138, 10.607], [4.397, 6.359, 8.441], [4.321, 5.8, 6.945], [5.208, 7.223, 12.138], [3.508, 1.118, 12.19], [8.988, 8.599, 9.926], [8.023, 4.758, 12.052], [9.165, 5.723, 11.39], [0.946, 1.65, 8.206], [9.356, 7.322, 8.957], [2.76, 8.645, 7.976], [5.968, 1.524, 9.46], [3.91, 3.85, 13.249], [8.089, 6.135, 5.338], [7.242, 4.876, 5.985], [6.224, 8.96, 14.408], [4.544, 2.345, 9.466], [5.87, 8.587, 11.657], [6.336, 0.711, 5.082], [5.012, 6.24, 10.886], [2.548, 5.575, 10.136], [6.229, 2.314, 7.122], [6.245, 6.434, 13.128], [1.604, 7.572, 15.24], [0.662, 1.818, 6.596], [0.393, 9.435, 5.988], [3.767, 2.085, 8.056], [6.037, 2.273, 5.524], [2.039, 2.406, 6.02], [8.977, 3.139, 7.793], [6.831, 1.205, 8.122], [0.914, 10.402, 11.215], [0.237, 0.528, 5.69], [6.647, 10.227, 7.501], [4.456, 2.57, 5.383], [3.451, 2.866, 6.639], [9.107, 8.679, 11.559], [1.895, 8.942, 5.547], [1.681, 4.654, 11.15], [9.952, 2.892, 6.511], [6.951, 3.549, 5.013], [3.434, 4.455, 6.921], [9.718, 8.455, 5.395], [8.378, 7.651, 5.93], [4.658, 3.958, 9.644], [1.542, 3.217, 10.418], [3.227, 8.516, 6.402], [10.504, 9.354, 12.016], [0.202, 5.179, 11.566], [2.056, 0.429, 12.21], [3.613, 6.975, 6.074], [7.007, 4.376, 14.545], [5.379, 4.031, 12.544], [6.135, 9.835, 6.004], [8.898, 6.006, 9.801], [0.512, 7.299, 8.84], [9.07, 7.166, 12.142], [0.296, 9.447, 7.602], [5.799, 5.492, 6.378], [6.709, 4.891, 13.053], [1.557, 9.573, 9.989], [1.397, -0.301, 22.317], [5.232, 8.454, 21.838], [1.024, 6.722, 20.242], [0.029, -0.297, 23.79], [9.113, 6.959, 19.524], [9.234, 1.449, 23.417], [1.396, 6.699, 22.316], [9.234, 8.448, 23.42], [3.638, 1.375, 17.918], [0.929, 4.886, 18.318], [3.446, 4.876, 18.087], [9.111, 3.3, 19.915], [5.277, 6.702, 23.796], [0.387, 8.673, 16.293], [8.089, -0.301, 23.845], [4.956, 5.01, 19.582], [2.509, 1.449, 22.033], [10.114, 5.118, 19.735], [7.028, 6.613, 16.486], [6.034, 4.451, 17.928], [0.03, 6.702, 23.79], [8.089, 3.2, 23.844], [3.981, 8.448, 23.421], [6.646, 6.7, 22.322], [8.562, 5.091, 18.146], [-0.018, 4.955, 21.832], [5.261, 8.3, 19.697], [7.757, 1.45, 22.033], [0.717, 2.064, 17.837], [6.415, -0.319, 20.155], [7.532, 3.227, 18.586], [1.397, 3.2, 22.316], [2.669, 9.926, 18.389], [8.088, 6.698, 23.846], [5.277, -0.299, 23.794], [7.758, 4.95, 22.032], [1.394, -0.111, 16.869], [4.854, 1.428, 19.858], [7.76, 8.449, 22.034], [5.278, 3.201, 23.796], [3.981, 4.949, 23.422], [3.906, 4.626, 14.678], [1.171, 3.066, 20.195], [3.982, 1.448, 23.422], [7.69, -0.264, 18.565], [6.309, 6.57, 20.197], [-0.018, 8.454, 21.833], [5.231, 4.954, 21.838], [9.289, 8.874, 17.853], [0.029, 3.201, 23.788], [2.836, 3.2, 23.844], [1.215, 2.056, 15.0], [9.994, -0.251, 15.356], [10.208, 1.531, 19.693], [6.4, 3.255, 20.215], [6.646, -0.302, 22.322], [3.842, -0.294, 20.047], [6.569, -0.23, 16.649], [6.216, 1.497, 18.364], [2.837, -0.301, 23.844], [3.173, 6.587, 14.586], [-0.018, 1.454, 21.831], [2.51, 8.45, 22.03], [1.192, -0.208, 19.927], [9.233, 4.949, 23.418], [6.645, 3.2, 22.322], [5.23, 1.455, 21.838], [2.289, 3.332, 18.526], [8.725, 1.468, 18.225], [2.836, 6.699, 23.843], [10.435, 8.538, 19.706], [2.509, 4.95, 22.031], [4.399, 9.048, 17.854], [7.43, 2.495, 14.762], [9.104, 2.308, 15.759], [9.163, -0.294, 20.013], [4.493, 6.9, 15.883], [6.939, 8.266, 18.33], [3.895, 6.859, 19.604], [8.036, 9.677, 12.206], [5.698, 8.361, 16.339], [3.818, 3.165, 19.908], [6.357, 9.956, 12.998], [5.622, 5.119, 16.0], [2.262, 6.43, 18.614], [5.116, 0.91, 16.62], [0.107, 1.365, 16.08], [4.115, 0.079, 15.496], [8.333, 6.917, 17.648], [9.66, 6.935, 16.452], [5.693, 2.373, 15.827], [6.904, 1.058, 13.584], [4.637, 0.054, 12.58], [1.418, 8.218, 18.158], [3.576, 2.287, 13.298], [3.814, 7.4, 12.948]]}, "run_times": ["melt and quench of 2 cells with the learned potential PET-MAD, 64 runs (168 atoms): 2,163 to 6,279 s each on 4 vCPUs (AMD EPYC, Intel Xeon).", "r²SCAN relaxation, 128 runs (168 atoms): 108 to 1,215 s each on 16 vCPUs (AMD EPYC, Intel Xeon).", "HSE06 single point, 4 runs (168 atoms): 489 to 774 s each on 16 vCPUs (AMD EPYC)."]}